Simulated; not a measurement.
{"formula": "C12H24N2O2", "space_group": "P2_1/c", "property": "effective masses", "method": {"name": "r²SCAN+rVV10 without spin–orbit coupling or phonons, as the bare bands' conductivity masses, averaged over each edge's carriers at 300 K", "program": "The DFT code and BoltzTraP2 26.3.1"}, "notes": ["A carrier's mass is the harmonic mean over directions.", "The distance to the next band is the least at one k-point, among the states within 0.1 eV of the edge.", "Coordinates of k are in the reciprocal axes of the conventional cell.", "The remaining notes are on the crystal's structure and ground state.", "In a crystal of molecules, the gap in r²SCAN+rVV10 was typically 35 to 45% narrower than by G₀W₀ in our tests."], "caution": "Some of these results are doubtful; see the notes after them.", "structure": {"cell": {"a": 10.945, "b": 7.54, "c": 7.219, "beta": 100.16}, "sites": [["C", "4e", 0.0568, 0.0404, 0.4697], ["C", "4e", 0.1932, 0.0171, 0.2373], ["C", "4e", 0.2277, 0.597, 0.5798], ["C", "4e", 0.3157, 0.029, 0.374], ["C", "4e", 0.3538, 0.5227, 0.5523], ["C", "4e", 0.4119, 0.0591, 0.2444], ["H", "4e", 0.0151, 0.5565, 0.7068], ["H", "4e", 0.0381, 0.1803, 0.4313], ["H", "4e", 0.1179, 0.7214, 0.3745], ["H", "4e", 0.1342, 0.0369, 0.5885], ["H", "4e", 0.1678, 0.1505, 0.1794], ["H", "4e", 0.2392, 0.7334, 0.6349], ["H", "4e", 0.3175, 0.1328, 0.4798], ["H", "4e", 0.3327, 0.5975, 0.9485], ["H", "4e", 0.3372, 0.0773, 0.9409], ["H", "4e", 0.4123, 0.6248, 0.5056], ["H", "4e", 0.4286, 0.2011, 0.2298], ["H", "4e", 0.5014, 0.4998, 0.8028], ["O", "4e", 0.1361, 0.595, 0.416], ["N", "4e", 0.0904, 0.561, 0.8132]], "relaxed_in": "r²SCAN+rVV10", "starting_structure": "a measured one from the Crystallography Open Database"}, "values": {"electron_mass_mₑ": 2.1, "electron_masses_by_direction_mₑ": {"at 2° from c": 1.3, "along b": 1.8, "at 2° from the normal to the bc plane": 9.9}, "electron_density_of_states_mass_mₑ": 2.2, "effective_density_of_conduction_states_at_300_K_per_cm3": 8.3e+19, "conduction_bottom_at": "zone-boundary point k = (0.5, 0, 0)", "distance_to_the_next_conduction_band_eV": 0.46, "hole_mass_mₑ": 13, "hole_masses_by_direction_mₑ": {"at 4° from c": 7.9, "along b": 14, "at 4° from the normal to the bc plane": 42}, "hole_density_of_states_mass_mₑ": 16, "effective_density_of_valence_states_at_300_K_per_cm3": 1.5e+21, "valence_top_at": "near k = (0.33, 0, −0.44)", "distance_to_the_next_valence_band_eV": 0.0}, "ground_state": {"method": "r²SCAN+rVV10", "program": "dft", "energy_above_hull_meV_per_atom": 113, "magnetic_order": "none"}, "notes_on_the_results": {"notes": ["The interpolation failed our checks on a uniform k-mesh of 90 points, so these masses are from one of 240, with any finer points near the band edges.", "The remaining notes are on the crystal's structure and ground state.", "Its volume ends 6% smaller than in the measured structure from which it began. The calculation leaves out thermal and zero-point expansion."], "on_the_method": {"known_error": "We have no test on crystals of molecules or on bands as narrow as its holes', whose masses depend strongly on the functional, and whose real carriers often hop as small polarons."}}, "run_times": {"this_property": ["r²SCAN+rVV10 single point with band energies, 12 runs (80 atoms, 24 k-points): from 7 s (bands at 1 k-point) to 70 s (bands at 739 k-points) on 16 vCPUs (AMD EPYC), summing to 7.8 min.", "BoltzTraP2, band interpolation and Boltzmann transport, 2 runs (80 atoms, 8 bands): 4 s (479 irreducible k-points) and 12 s (1,279 irreducible k-points) on 4 vCPUs (AMD EPYC).", "Together these used 2.1 vCPU-hours."]}}